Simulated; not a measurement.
{"formula": "SiP", "space_group": "Cmc2_1", "property": "relaxed structure and ground state", "method": {"name": "r²SCAN-L", "program": "VASP 6.6.1", "in_general": "The crystal is relaxed with density functional theory in VASP, a plane-wave PAW code, using r²SCAN-L, a meta-GGA functional that takes the density's Laplacian in place of the orbitals' kinetic energy, with spin. DFT starts from a learned potential's guess (PET-MAD or PET-OMat) where that lies near the starting structure, and from the starting structure too where the guess goes far. A few collinear magnetic orders are tried wherever a moment survives, and the relaxation keeps the starting symmetry unless such an order lowers it. All this is at 0 K, for perfectly ordered crystals, without zero-point energy, spin–orbit coupling, a Hubbard U or long-range dispersion forces. VASP gives the energies, forces and stresses, and our own optimiser moves the atoms and the cell, with the stress corrected for the finite cutoff. With moments it converges badly in VASP at these settings. In our tests on 16 small magnets a tenth of its runs failed, and only four crystals had a result after four or more hours on 16 CPUs. Four elements that it doesn't take here converged in it to energies that seem too low by over 0.1 eV per atom, and a compound could do the same.", "caveats": ["In our tests this functional took one or more elements, which it isn't run on, to energies that seem too low by over 0.1 eV per atom. A compound could do the same."]}, "values": {"volume_Å3_per_atom": 21.6, "density_g_per_cm3": 2.27, "formation_energy_eV_per_atom": -0.164, "band_gap_eV": 1.6, "least_direct_gap_eV": 1.71, "magnetic_order": "none"}, "structure": {"cell": {"a": 3.518, "b": 20.531, "c": 14.353}, "sites": [["Si", "4a", 0, 0.0597, 0], ["Si", "4a", 0, 0.1702, 0.0401], ["Si", "4a", 0, 0.2024, 0.6086], ["Si", "4a", 0, 0.2056, 0.4461], ["Si", "4a", 0, 0.4323, 0.9317], ["Si", "4a", 0, 0.4355, 0.0944], ["P", "4a", 0, 0.0007, 0.6349], ["P", "4a", 0, 0.1143, 0.358], ["P", "4a", 0, 0.2307, 0.9055], ["P", "4a", 0, 0.3108, 0.637], ["P", "4a", 0, 0.3442, 0.1824], ["P", "4a", 0, 0.4594, 0.403]], "relaxed_in": "r²SCAN-L", "starting_structure": "a measured one from the Crystallography Open Database", "before_relaxation": {"space_group": "Cmc2_1", "cell": {"a": 3.526, "b": 20.563, "c": 13.666}, "sites": [["Si", "4a", 0, 0.06, 0], ["Si", "4a", 0, 0.1707, 0.0422], ["Si", "4a", 0, 0.2019, 0.6147], ["Si", "4a", 0, 0.2048, 0.443], ["Si", "4a", 0, 0.4326, 0.9279], ["Si", "4a", 0, 0.4358, 0.0994], ["P", "4a", 0, 0.0003, 0.6423], ["P", "4a", 0, 0.1138, 0.3497], ["P", "4a", 0, 0.231, 0.9001], ["P", "4a", 0, 0.3104, 0.6447], ["P", "4a", 0, 0.3445, 0.1928], ["P", "4a", 0, 0.4588, 0.3975]]}}, "measured": ["Measured at an unlisted temperature: a = 3.526 Å, b = 20.563 Å and c = 13.666 Å (Li et al., CrystEngComm, 2017; COD 7229436). The relaxed volume is 4.6% larger. In the measured cell, the relaxed fractional coordinates put every atom within 0.13 Å of its measured place."], "notes_on_the_results": {"notes": ["Relaxed SiP: space group Cmc2_1, 24 atoms in the primitive cell, 21.60 Å³ per atom, 2.27 g/cm³", "Neighbours: Si1, Si2, Si3, Si4, Si5 and Si6 have 3 P at 2.26 to 2.30 Å and 1 Si at 2.33 to 2.34 Å [SiP₃, with angles of 101 to 115°]. P1, P2, P3, P4, P5 and P6 have 3 Si at 2.26 to 2.30 Å.", "The strongest bonds, judged by their lengths, form layers, and the shortest contact between those is P–P at 3.94 Å.", "Formation energy: −0.164 eV per atom, from Si (space group Fd-3m) and black P (space group Cmce; measured enthalpies usually start from red P or else from white P, which lies higher).", "Magnetism: no moments survive from a start with parallel spins.", "Band gap (r²SCAN-L): 1.60 eV, indirect, from a point near k = (0.07, 0.06, 0) to a point near k = (0.35, 0.93, 0). The least direct gap is 1.71 eV, at Γ. Here k is in the reciprocal axes of the conventional cell."]}, "run_times": {"this_calculation": ["VASP, r²SCAN-L single point (24 atoms, 10 k-points, spin-polarised, light settings): 3.1 min on 4 vCPUs (AMD EPYC).", "The learned potential PET-OMat, finite-difference Hessian to precondition DFT's relaxation, 2 runs (24 atoms): 9 to 12 s each on 4 vCPUs (Intel Xeon).", "VASP, r²SCAN-L relaxation, 2 runs (24 atoms): 4.2 min (10 k-points, 5 steps) and 12 min (81 k-points, 4 steps) on 16 vCPUs (AMD EPYC).", "VASP, r²SCAN-L single point with band energies (24 atoms, 20 k-points, bands at 122 k-points): 11 min on 16 vCPUs (AMD EPYC).", "Together these used 7.3 vCPU-hours."]}}